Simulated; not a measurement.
{"formula": "KBiS2", "space_group": "R-3m", "property": "self-trapping of a carrier as a small polaron", "of": {"carrier": "hole"}, "method": {"name": "r²SCAN+rVV10 supercell at one k-point, searched from several distortions in PBEsol, with the carrier's self-interaction avoided by taking its energy from an orbital of the distorted, neutral cell and its forces from a run with a twentieth of it, and corrected for the cell's size", "program": "VASP 6.6.1, with our DFT code for the permittivities, and pydefect 0.10.1 for the correction", "known_error": "In 34 cases in oxides and halides, of which only three were free holes, it agreed with measurement on whether a carrier traps itself."}, "notes": ["The values leave out spin–orbit coupling.", "The remaining notes are on the crystal's structure and ground state.", "Without spin–orbit coupling, the gap in r²SCAN+rVV10 of a compound of Pb, Bi or Po can be far wider than the real one, as it is in PbTe and Bi₂Te₃.", "With spin–orbit coupling a gap in r²SCAN+rVV10 is usually too narrow, so it needn't be nearer the real one than the gap without."], "caution": "Some of these results are doubtful; see the notes after them.", "values": {"trapping_energy_eV": null}, "structure": {"cell": {"a": 4.105, "c": 22.032}, "sites": [["K", "3a", 0, 0, 0], ["Bi", "3b", 0, 0, 0.5], ["S", "6c", 0, 0, 0.2382]], "relaxed_in": "r²SCAN+rVV10", "starting_structure": "a measured one from the Crystallography Open Database"}, "ground_state": {"method": "r²SCAN+rVV10", "program": "our DFT code", "energy_above_hull_meV_per_atom": 0, "magnetic_order": "none"}, "notes_on_the_results": {"notes": ["The supercell has 48 atoms, and its images lie 11.3 Å apart. In that cell, at one mean-value k-point, away from Γ, VASP relaxed three starting distortions with PBEsol, and then with r²SCAN+rVV10 the two lowest that stayed localised. In r²SCAN+rVV10, at that k-point, the undistorted cell's highest filled orbital is 76% on S, 18% on Bi and 6% on K, counting only what lies within spheres about the atoms. The hole's level is the energy of the highest filled orbital of the distorted, neutral cell.", "The numbers below aren't settled, and the hole may not be trapped at all, since it is spread over many atoms, and bound only by the correction for the cell's size.", "The hole traps itself, and gains 0.20 eV over a free one at the valence-band top. Its level lies 0.58 eV above that edge, and the distortion costs 0.38 eV of that.", "19% of its orbital is on one Bi, with 63% in all on six S nearby. The Bi's 6 bonds to S, of 2.84 Å, shorten by 0.07 Å.", "These energies already include pydefect's correction for the cell's small size, mostly for the ions' polarisation beyond it. It lowers the hole's energy by 0.20 eV and deepens its level by 0.39 eV, but those parts depend on the supercell, and only the totals belong to the crystal. The correction uses a high-frequency permittivity of 4.4 to 8.2 by axis, and a static permittivity of 8 to 60 by axis.", "Other starting structures left the hole on and around one S (one with 3 Bi and 3 K neighbours), 0.06 eV higher (too little to tell which is truly lower).", "Hopping barrier: 0.04 eV, at the hop's midpoint, with the atoms relaxed there. The hop that was calculated, between equivalent sites, moves the hole 4.10 Å. Tunnelling is left out. In our tests on holes in halides this method's barriers were on average 0.1 eV below measured ones, and at worst 0.3 below, and their order was no guide to the measured order.", "The remaining notes are on the crystal's structure and ground state.", "Learned potentials relaxed some other structures of this formula and put them higher, and DFT didn't calculate them, so one may still be lower."]}, "run_times": {"this_property": ["Our DFT code, r²SCAN single point, 2 runs (4 atoms): 4 s (100 k-points) and 6 s (392 k-points) on 4 vCPUs (AMD EPYC).", "Our DFT code, r²SCAN single point with band energies, 4 runs (4 atoms, 100 k-points): from 4 s (bands at 15 k-points) to 7 s (bands at 69 k-points) on 4 vCPUs (AMD EPYC), summing to 22 s.", "Our DFT code, r²SCAN DFPT Γ-point phonons, permittivity and Born charges with their ground state (4 atoms, 196 k-points, further k-points of its own for the field's response): 22 s on 4 vCPUs (AMD EPYC).", "Our DFT code, r²SCAN DFPT Γ-point phonons with their ground state (4 atoms, 578 k-points): 13 s on 16 vCPUs (AMD EPYC).", "pydefect, finite-size charge corrections, 10 runs: 3 to 5 s each on 4 vCPUs (AMD EPYC), summing to 36 s."]}}